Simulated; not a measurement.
{"formula": "MnFe6Ge6", "space_group": "Immm", "property": "orbital make-up of the electronic states", "method": {"name": "r²SCAN, with Löwdin's projections of the states", "program": "our DFT code", "known_error": "In our tests on 61 crystals, our DFT code and VASP agreed within 0.05 eV on a centre and 1 point on a share nine times in ten, but another choice of orbitals often changes a share by 10 to 60% of itself, and typically moves a centre by 0.1 eV, or by 0.3 for an early metal's d and 0.7 for a metal's p."}, "notes": ["Our DFT code projects the states on free atoms' orbitals, made orthogonal by Löwdin's method, and our own script averages over energy, so counts and shares are approximate.", "A shell's centre is the mean energy of the middle 80% of its filled states, over all its element's atoms, and its marks are the means around their 10% and 90% points. Its count includes its share of the bonds, so a formally empty shell has one too.", "Energies are from the Fermi level, and states are counted down to −12 eV, or −17 for Ge 4s and Ge 4p. A shell may have gaps between its marks, so its centre is a mean and needn't be a level. Weight in a distant band can pull a mark far out, and the centre too.", "Densities of states are of both spins, and are converged to about 5%, except beside narrow peaks and in dips. Those at the Fermi level are averaged over about 0.1 eV, so beside a steep edge they take in its tail.", "The rest of the states lies in shells that aren't named, such as most elements' outer s, or in no orbital, as between the atoms. Most metals' empty p shells aren't projected on, so their neighbours' counts and shares take in part of that weight.", "The remaining notes are on the crystal's structure and ground state.", "r²SCAN puts the magnetic metals Cr, Fe and Co too low in energy beside many of their compounds, so one that has been made can seem unstable, most of all where that element is among its competing phases.", "r²SCAN can give a metal moments that are too large, or that the real one lacks, and can choose the wrong order."], "structure": {"cell": {"a": 5.02, "b": 8.111, "c": 8.699}, "sites": [["Mn", "2a", 0, 0, 0], ["Fe", "4h", 0, 0.246, 0.5], ["Fe", "8k", 0.25, 0.25, 0.25], ["Ge", "4g", 0, 0.3402, 0], ["Ge", "4i", 0, 0, 0.3258], ["Ge", "4j", 0.5, 0, 0.1594]], "relaxed_in": "r²SCAN", "starting_structure": "a calculated one from the Alexandria database"}, "values": {"filled_shells": {"Mn 3d": {"electrons_per_atom": 5.6, "centre_eV": -3.4, "lower_mark_eV": -4.9, "upper_mark_eV": -1.7}, "Fe 3d": {"electrons_per_atom": 6.8, "centre_eV": -2.92, "lower_mark_eV": -5.1, "upper_mark_eV": -1.0}, "Ge 4s": {"electrons_per_atom": 1.5, "centre_eV": -9.38, "lower_mark_eV": -12.2, "upper_mark_eV": -3.9}, "Ge 4p": {"electrons_per_atom": 3.0, "centre_eV": -4.33, "lower_mark_eV": -8.6, "upper_mark_eV": -1.4}}, "states_at_the_fermi_level_per_eV_per_atom": 0.4, "mean_states_per_eV_per_atom_in_ranges_from_the_fermi_level": {"−1.5 to 0 eV": 0.48, "−0.3 to 0 eV": 0.36, "0 to 0.3 eV": 0.45, "0 to 1.5 eV": 0.77}, "shares_at_the_fermi_level_percent": {"Fe 3d": 60, "Ge 4p": 21, "Ge 4s": 7, "Mn 3d": 5, "the rest": 6}, "states_at_the_fermi_level_per_eV_per_atom_of_its_element": {"Mn 3d": 0.28, "Fe 3d": 0.52, "Ge 4s": 0.065, "Ge 4p": 0.18}}, "ground_state": {"method": "r²SCAN", "program": "our DFT code", "energy_above_hull_meV_per_atom": 37, "magnetic_order": "ferromagnetic"}, "notes_on_the_results": {"notes": ["Within 1.5 eV of the Fermi level the density of states, per eV and atom and averaged over about 0.1 eV, is highest (1.25) at +1.20 eV. Within 1.5 eV of the Fermi level it is lowest (0.35) at −0.20 eV."]}, "run_times": {"this_property": ["Our DFT code, r²SCAN single point with density of states (13 atoms, 8×8×8 k-mesh, 15×15×15 k-mesh for the density of states, spin-polarised): 2.2 min on 16 vCPUs (AMD EPYC)."]}}